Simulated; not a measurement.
{"formula": "Cu3AsS4", "space_group": "I-42m", "property": "pair of antisites", "of": {"defect": "As and Cu on each other's sites", "charge": 0}, "method": {"name": "r²SCAN supercell, relaxed in a fixed cell", "program": "dft", "known_error": "It wasn't checked against measurement; in seven tests a larger cell changed it by up to 0.34 eV, and may change it by more where the two atoms aren't neighbours or leave their sites."}, "notes": ["Two nearby atoms of unlike elements, from among As and Cu, were exchanged in a supercell of 48 atoms that repeats every 9.8 Å, and all atoms were relaxed in the fixed cell.", "An element's sites are numbered in the order in which the structure lists them.", "The remaining notes are on the crystal's structure and ground state.", "r²SCAN puts Cu's and Ag's filled d levels too high, so such a compound's gap is typically 0.6 to 1.1 eV too narrow, and can close."], "structure": {"cell": {"a": 5.259, "c": 10.481}, "sites": [["Cu", "2a", 0, 0, 0], ["Cu", "4d", 0, 0.5, 0.25], ["As", "2b", 0, 0, 0.5], ["S", "8i", 0.2531, 0.2531, 0.1258]], "relaxed_in": "r²SCAN", "starting_structure": "a calculated one from the Materials Cloud three-dimensional crystals database, as copied in the data set Massive Atomic Diversity"}, "values": {"energy_to_exchange_two_nearby_atoms_eV": 1.66}, "ground_state": {"method": "r²SCAN", "program": "dft", "energy_above_hull_meV_per_atom": 22, "magnetic_order": "none"}, "notes_on_the_results": {"notes": ["The cheapest pair is As–Cu2 (3.71 Å), whose exchange takes 1.66 eV.", "The mean distance to the atoms that were nearest to each site goes from 2.26 to 2.24 Å with Cu on As's site (4 S) and from 2.27 to 2.38 Å with As on Cu2's site (4 S, which end at 2.19 to 2.86 Å). The distances that shorten by 0.4 Å or more, to under 3.6 Å, are 1 Cu–Cu from 3.71 to 3.29 Å, 1 S–S from 3.77 to 3.12 Å and 2 S–S from 3.73 to 3.31 Å. Besides, 2 S move by 0.7 Å.", "A learned potential (PET-OMat) gave DFT its first guesses, and found no other low minimum by pushing the atoms around this pair, leaving aside any in which it goes back. Also relaxed: As–Cu1 (3.72 Å), 0.06 eV higher."]}, "run_times": {"this_property": ["The learned potential PET-OMat, relaxations of a supercell with an antisite pair (48 atoms, 2 defect positions): 37 s on 16 vCPUs (AMD EPYC).", "r²SCAN relaxation in a fixed cell, 3 runs (48 atoms, 3×3×3 k-mesh): from 66 s (5 steps) to 4.6 min (18 steps) on 16 vCPUs (AMD EPYC), summing to 8.5 min.", "r²SCAN single point, 6 runs (48 atoms): from 73 s (3×3×3 k-mesh, spin-polarised) to 4.1 min (180 k-points) on 16 vCPUs (AMD EPYC), summing to 14 min.", "r²SCAN single point, 2 runs (8 atoms): 21 s (162 k-points) and 2.0 min (1,080 k-points) on 4 vCPUs (AMD EPYC).", "Together these used 6.4 vCPU-hours.", "Its runs, timed or not, include those on the perfect crystal."]}}